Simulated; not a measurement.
{"formula": "Ni8SbAs2", "space_group": "C2/m", "property": "Bader charges", "method": {"name": "r²SCAN, with Bader's analysis of the density", "program": "our DFT code", "known_error": "In our tests on over 100 crystals, our DFT code's and VASP's mean charges of an element differed by 0.01 e in the median, and by about 0.3 e at most, in perchlorates, where our DFT code's match a calculation with all the electrons."}, "notes": ["Sites are numbered by element in the order of the structure's list, and are given only where an element's atoms differ by 0.05 e or more.", "A Bader charge is not an oxidation state: in a salt it's usually smaller, and in an alloy it also counts how the atoms share the space.", "Our own script averages the atoms' charges, and gives any maximum of the density on a bond between two like atoms of a non-metal or metalloid to those atoms.", "Electrons between the atoms, as in an electride, count as an atom's unless the density has a maximum there.", "The values leave out spin–orbit coupling."], "values": {"mean_charges_e": {"Ni": 0.02, "Sb": 0.25, "As": -0.22}, "charges_of_unlike_sites_e": {"Ni1": 0.06, "Ni2": -0.04, "Ni3": 0.03}, "mean_basin_volumes_Å3": {"Ni": 11.1, "Sb": 17.1, "As": 14.1}}, "structure": {"cell": {"a": 6.379, "b": 12, "c": 4.452, "beta": 128.21}, "sites": [["Ni", "4g", 0, 0.1173, 0], ["Ni", "4i", 0.4098, 0, 0.1648], ["Ni", "8j", 0.2391, 0.3161, 0.2492], ["Sb", "2c", 0, 0, 0.5], ["As", "4h", 0, 0.3395, 0.5]], "relaxed_in": "r²SCAN", "starting_structure": "a calculated one from the Alexandria database"}, "ground_state": {"method": "r²SCAN", "program": "our DFT code", "energy_above_hull_meV_per_atom": 22, "magnetic_order": "none"}, "run_times": {"this_property": ["Our DFT code, r²SCAN single point with Bader charges (11 atoms, 660 k-points): 29 s on 16 vCPUs (AMD EPYC)."]}}